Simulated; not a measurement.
{"formula": "ZrVZn4", "space_group": "F-43m", "property": "orbital make-up of the electronic states", "method": {"name": "r²SCAN, with Löwdin's projections of the states", "program": "our DFT code", "known_error": "In our tests on 61 crystals, our DFT code and VASP agreed within 0.05 eV on a centre and 1 point on a share nine times in ten, but another choice of orbitals often changes a share by 10 to 60% of itself, and typically moves a centre by 0.1 eV, or by 0.3 for an early metal's d and 0.7 for a metal's p."}, "notes": ["Our DFT code projects the states on free atoms' orbitals, made orthogonal by Löwdin's method, and our own script averages over energy, so counts and shares are approximate.", "A shell's centre is the mean energy of the middle 80% of its filled states, over all its element's atoms, and its marks are the means around their 10% and 90% points. Its count includes its share of the bonds, so a formally empty shell has one too.", "In our tests against measurement (in arXiv:1505.05245 and arXiv:2007.11150), r²SCAN put the d states of Zn and Cd 1.6 to 3.2 eV too high.", "Energies are from the Fermi level, and states are counted down to −17 eV. A shell may have gaps between its marks, so its centre is a mean and needn't be a level. Weight in a distant band can pull a mark far out, and the centre too.", "Densities of states are of both spins, and are converged to about 5%, except beside narrow peaks and in dips. Those at the Fermi level are averaged over about 0.1 eV, so beside a steep edge they take in its tail.", "The rest of the states lies in shells that aren't named, such as most elements' outer s, or in no orbital, as between the atoms. Most metals' empty p shells aren't projected on, so their neighbours' counts and shares take in part of that weight.", "The remaining notes are on the crystal's structure and ground state.", "r²SCAN can give a metal moments that are too large, or that the real one lacks, and can choose the wrong order."], "structure": {"cell": {"a": 7.161}, "sites": [["Zr", "4a", 0, 0, 0], ["V", "4c", 0.25, 0.25, 0.25], ["Zn", "16e", 0.6249, 0.6249, 0.6249]], "relaxed_in": "r²SCAN", "starting_structure": "a calculated one from the Alexandria database"}, "values": {"filled_shells": {"Zr 4d": {"electrons_per_atom": 3.6, "centre_eV": -2.23, "lower_mark_eV": -6.2, "upper_mark_eV": -0.7}, "V 3d": {"electrons_per_atom": 4.1, "centre_eV": -1.55, "lower_mark_eV": -3.3, "upper_mark_eV": -0.6}, "Zn 3d": {"electrons_per_atom": 9.9, "centre_eV": -7.73, "lower_mark_eV": -8.4, "upper_mark_eV": -7.2}}, "states_at_the_fermi_level_per_eV_per_atom": 0.36, "mean_states_per_eV_per_atom_in_ranges_from_the_fermi_level": {"−1.5 to 0 eV": 0.51, "−0.3 to 0 eV": 0.34, "0 to 0.3 eV": 0.53, "0 to 1.5 eV": 0.62}, "shares_at_the_fermi_level_percent": {"V 3d": 40, "Zr 4d": 30, "Zn 3d": 2, "the rest": 28}, "states_at_the_fermi_level_per_eV_per_atom_of_its_element": {"Zr 4d": 0.65, "V 3d": 0.86, "Zn 3d": 0.01}}, "ground_state": {"method": "r²SCAN", "program": "our DFT code", "energy_above_hull_meV_per_atom": 0, "magnetic_order": "ferromagnetic"}, "notes_on_the_results": {"notes": ["Within 1.5 eV of the Fermi level the density of states, per eV and atom and averaged over about 0.1 eV, is highest (1.43) at the lower end of that range. Within 1.5 eV of the Fermi level it is lowest (0.27) at −0.40 eV."]}, "run_times": {"this_property": ["Our DFT code, r²SCAN single point with density of states (6 atoms, 9×9×9 k-mesh, 16×16×16 k-mesh for the density of states, spin-polarised): 58 s on 4 vCPUs (AMD EPYC)."]}}